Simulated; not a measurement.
{"formula": "NdCrOS2", "space_group": "C2/m", "property": "band gap", "method": {"name": "HSE06, without phonons or spin–orbit coupling", "program": "our DFT code", "known_error": "In our tests on 44 magnetic insulators of 3d metals, HSE06 missed the measured gap, mostly an edge of absorption, by 0.7 eV on average, and was usually too wide."}, "notes": ["The least direct gap is taken within one spin.", "HSE06's band edges were sought on its k-mesh, at points where the ground state's bands lie at or near their edges, and where its own levels pointed to a narrower gap. So a place that symmetry doesn't fix is usually taken from those bands, and is only rough.", "Real 4f levels can lie within the gap, and absorb light below it.", "Coordinates of k are in the reciprocal axes of the conventional cell.", "The remaining notes are on the crystal's structure and ground state.", "Nd is calculated as trivalent, with its 4f electrons held in the core, so their moment and levels are left out. Its PAW file is pslibrary's, regenerated with an added f projector that was set by agreement with VASP.", "r²SCAN can choose the wrong magnetic order, or give one to a crystal that really has none."], "caution": "The crystal's structure or ground state is in some doubt; see the notes after the results.", "structure": {"cell": {"a": 11.519, "b": 3.694, "c": 7.926, "beta": 89.95}, "sites": [["Nd", "4i", 0.2345, 0, 0.707], ["Cr", "2a", 0, 0, 0], ["Cr", "2d", 0, 0.5, 0.5], ["O", "4i", 0.335, 0, 0.4401], ["S", "4i", 0.0438, 0, 0.3018], ["S", "4i", 0.3645, 0, 0.0296]], "relaxed_in": "r²SCAN", "starting_structure": "a measured one from the Crystallography Open Database"}, "values": {"band_gap_eV": 1.2, "gap_type": "indirect", "valence_top_at": "zone-boundary point k = (0, 0, 0.5)", "conduction_bottom_at": "near k = (1, 0.37, 0.5)", "least_direct_gap_eV": 1.98, "least_direct_gap_at": "zone-boundary point k = (0, 0, 0.5)"}, "ground_state": {"method": "r²SCAN", "program": "our DFT code", "energy_above_hull_meV_per_atom": 0, "band_gap_eV": 0.66, "magnetic_order_without_4f_moments": "ferromagnetic", "kind_of_order_is_decided_in_this_method": false}, "notes_on_the_results": {"notes": ["Both edges belong to the majority spin.", "The remaining notes are on the crystal's structure and ground state.", "The magnetic order is undecided, since the lowest states are too close to rank with confidence.", "The gap depends on the order: in r²SCAN and on the same k-points, another state, with opposed spins and no net moment, has a gap that is 0.07 eV wider."]}, "run_times": {"this_property": ["Our DFT code, HSE06 single point with band energies (10 atoms, 48 k-points, bands at 3 k-points, spin-polarised): 1.8 min on 16 vCPUs (AMD EPYC)."]}}